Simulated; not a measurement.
{"formula": "ZnGa2SiAs4", "space_group": "I-42m", "property": "shifts of the vibrations at Γ with pressure", "method": {"name": "harmonic modes at Γ, from force constants by perturbation theory in r²SCAN, in cells with 2% less and more volume, with the shape and atoms relaxed", "program": "The DFT code, with our own scripts for the modes and their slopes", "known_error": "In our tests on 14 insulators without moments, half of 62 measured slopes, all under 10 cm⁻¹ per GPa, were met within 0.4, and nine in ten within 1.1."}, "notes": ["A Grüneisen parameter is −d ln ν/d ln V, and a slope is that times the frequency over the bulk modulus, both at zero pressure and 0 K.", "In our tests, two codes' Grüneisen parameters differed by up to 0.15 for lines above 170 cm⁻¹, and mostly by up to 0.4 for those from 90 to 150, and none under 90 was compared. For a line near 90 cm⁻¹ that pressure softens fast, they were −5.9 and −4.4.", "Polar modes are taken at their transverse frequencies.", "The remaining notes are on the crystal's structure and ground state.", "The gap in r²SCAN is typically 20 to 30% too narrow, by our tests."], "values": {"highest_mode_slope_cm-1_per_GPa": 6.3, "highest_mode_gruneisen_parameter": 1.22, "least_gruneisen_parameter_of_modes_from_50_cm-1": -0.9, "modes": [{"frequency_cm-1": 82, "symmetry": "E", "allowed_in": "Raman and infrared", "gruneisen_parameter": -0.9, "slope_cm-1_per_GPa": -1.0, "kinetic_energy_and_motion": "As 44%, Zn 29%, Ga 25%"}, {"frequency_cm-1": 101, "symmetry": "B1", "allowed_in": "Raman", "gruneisen_parameter": 0.1, "slope_cm-1_per_GPa": 0.1, "kinetic_energy_and_motion": "Ga 67%, As 33%"}, {"frequency_cm-1": 114, "symmetry": "B2", "allowed_in": "Raman and infrared", "gruneisen_parameter": 0.2, "slope_cm-1_per_GPa": 0.3, "kinetic_energy_and_motion": "Zn 52%, As 36%"}, {"frequency_cm-1": 124, "symmetry": "E", "allowed_in": "Raman and infrared", "gruneisen_parameter": -0.1, "slope_cm-1_per_GPa": -0.1, "kinetic_energy_and_motion": "As 54%, Ga 37%"}, {"frequency_cm-1": 198, "symmetry": "A2", "allowed_in": "neither Raman nor infrared", "gruneisen_parameter": 1.31, "slope_cm-1_per_GPa": 3.5, "kinetic_energy_and_motion": "As 100%; stretches Ga–As"}, {"frequency_cm-1": 201, "symmetry": "A1", "allowed_in": "Raman", "gruneisen_parameter": 1.24, "slope_cm-1_per_GPa": 3.3, "kinetic_energy_and_motion": "As 100%"}, {"frequency_cm-1": 203, "symmetry": "E", "allowed_in": "Raman and infrared", "gruneisen_parameter": 1.51, "slope_cm-1_per_GPa": 4.1, "kinetic_energy_and_motion": "Zn 45%, Ga 30%, As 22%"}, {"frequency_cm-1": 223, "symmetry": "A1", "allowed_in": "Raman", "gruneisen_parameter": 1.24, "slope_cm-1_per_GPa": 3.7, "kinetic_energy_and_motion": "As 100%"}, {"frequency_cm-1": 236, "symmetry": "B2", "allowed_in": "Raman and infrared", "gruneisen_parameter": 1.3, "slope_cm-1_per_GPa": 4.1, "kinetic_energy_and_motion": "As 55%, Zn 33%"}, {"frequency_cm-1": 241, "symmetry": "E", "allowed_in": "Raman and infrared", "gruneisen_parameter": 1.68, "slope_cm-1_per_GPa": 5.4, "kinetic_energy_and_motion": "As 52%, Ga 37%; stretches Ga–As"}, {"frequency_cm-1": 254, "symmetry": "B2", "allowed_in": "Raman and infrared", "gruneisen_parameter": 1.21, "slope_cm-1_per_GPa": 4.1, "kinetic_energy_and_motion": "Ga 61%, As 36%; stretches Ga–As"}, {"frequency_cm-1": 258, "symmetry": "E", "allowed_in": "Raman and infrared", "gruneisen_parameter": 1.45, "slope_cm-1_per_GPa": 5.0, "kinetic_energy_and_motion": "As 54%, Ga 45%; stretches Ga–As"}, {"frequency_cm-1": 266, "symmetry": "B1", "allowed_in": "Raman", "gruneisen_parameter": 1.51, "slope_cm-1_per_GPa": 5.4, "kinetic_energy_and_motion": "As 67%, Ga 33%; stretches Ga–As"}, {"frequency_cm-1": 384, "symmetry": "E", "allowed_in": "Raman and infrared", "gruneisen_parameter": 1.25, "slope_cm-1_per_GPa": 6.4, "kinetic_energy_and_motion": "Si 81%, As 19%; stretches Si–As"}, {"frequency_cm-1": 385, "symmetry": "B2", "allowed_in": "Raman and infrared", "gruneisen_parameter": 1.22, "slope_cm-1_per_GPa": 6.3, "kinetic_energy_and_motion": "Si 83%, As 16%; stretches Si–As"}], "bulk_modulus_GPa": 75, "percent_change_of_axes_for_1_percent_of_volume": {"a": 0.34, "c": 0.33}}, "structure": {"cell": {"a": 5.637, "c": 11.126}, "sites": [["Zn", "2a", 0, 0, 0], ["Ga", "4d", 0, 0.5, 0.25], ["Si", "2b", 0, 0, 0.5], ["As", "8i", 0.2435, 0.2435, 0.3781]], "relaxed_in": "r²SCAN", "starting_structure": "a calculated one from the Alexandria database"}, "ground_state": {"method": "r²SCAN", "program": "dft", "energy_above_hull_meV_per_atom": 1, "magnetic_order": "none"}, "notes_on_the_results": {"notes": ["A separate calculation of its harmonic spectrum, by frozen waves, found no imaginary mode at its own wavevectors."]}, "run_times": {"this_property": ["r²SCAN relaxation in a fixed cell, 5 runs (8 atoms, 245 k-points): from 18 s (1 step) to 28 s (3 steps) on 4 vCPUs (Intel Xeon), summing to 1.7 min.", "r²SCAN DFPT Γ-point phonons with their ground state, 3 runs (8 atoms, 147 k-points): 26 to 43 s each on 16 vCPUs (Intel Xeon), summing to 1.8 min.", "Together these used 36 vCPU-minutes."]}}